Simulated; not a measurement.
{"formula": "MoNi4Rh", "space_group": "C2/m", "property": "electric field gradients and quadrupole couplings", "method": {"name": "r²SCAN", "program": "our DFT code", "known_error": "In our tests on 74 crystals, none a known magnet or with a U, 83 quadrupole couplings lay typically 10% from the measured ones, but small ones can be far off, and in four salts with nearly degenerate d orbitals Fe's Mössbauer splittings were mostly 1.6 to 3 times too large."}, "notes": ["The gradients are for atoms at rest. Vzz is the tensor's principal value of largest size. A coupling is the size of eQVzz/h, for the isotope's tabulated quadrupole moment Q (Stone, IAEA, INDC(NDS)-0833, 2021). A site's number counts its element's sites in the structure's order.", "The gradients are those of the magnetic state, whose order, uneven filling of the orbitals or slight distortion can give a site a gradient or an asymmetry that the structure's symmetry forbids. Where it makes a site's atoms differ, the largest is given. An NQR line leaves out the hyperfine field of that order, which would split it."], "caution": "Some of these results are doubtful; see the notes after them.", "values": {"sites": {"Mo": {"Vzz_1e21_V_per_m2": 1.94, "asymmetry": 0.1, "Vzz_axis": "at 90° to its shortest bond (to Ni)", "isotope": "95Mo", "quadrupole_coupling_size_MHz": 1.03, "highest_NQR_line_MHz": 0.309}, "Ni1": {"Vzz_1e21_V_per_m2": 2.72, "asymmetry": 0.52, "isotope": "61Ni", "quadrupole_coupling_size_MHz": 10.7, "highest_NQR_line_MHz": 5.56}, "Ni2": {"Vzz_1e21_V_per_m2": -1.56, "asymmetry": 0.62, "isotope": "61Ni", "quadrupole_coupling_size_MHz": 6.09, "highest_NQR_line_MHz": 3.24}, "Rh": {"Vzz_1e21_V_per_m2": 5.28, "asymmetry": 0.05}}}, "structure": {"cell": {"a": 4.446, "b": 7.623, "c": 4.439, "beta": 109.33}, "sites": [["Mo", "2a", 0, 0, 0], ["Ni", "4g", 0, 0.3318, 0], ["Ni", "4h", 0, 0.1676, 0.5], ["Rh", "2d", 0, 0.5, 0.5]], "relaxed_in": "r²SCAN", "starting_structure": "a calculated one from the Alexandria database"}, "ground_state": {"method": "r²SCAN", "program": "our DFT code", "energy_above_hull_meV_per_atom": 86, "magnetic_order": "ferromagnetic"}, "notes_on_the_results": {"notes": ["By Löwdin's projections, Mo's d orbitals hold 5.39 electrons, and dxy + dx²−y² − (dxz + dyz)/2 − dz² is +0.13, with z along the axis of Vzz. These counts move charge from anions to cations, so they compare only between sites with like neighbours, and to about 0.03 electron. A positive imbalance makes Vzz more positive, but uneven p orbitals, which aren't counted, often outweigh it.", "The gradient at Ni1 and Ni2 is less sure than the known error says. In our repeats of gradients over 0.3 × 10²¹ V/m² that passed our other checks, our DFT code's and VASP's sizes differed by over a quarter at 17 of 48 sites of Ni and 12 of 44 of Ir, against 4% of all others.", "At Ni1, Ni2 and Rh, a coarser mesh of k-points may change the gradient by up to a quarter, or by 0.04 × 10²¹ V/m² where it is small.", "The remaining notes are on the crystal's structure and ground state.", "DFT often gives a metal weak moments that the real one lacks, so this one's may not be real."]}, "run_times": {"this_property": ["Our DFT code, r²SCAN single point with electric field gradients, 2 runs (6 atoms, spin-polarised): 2.4 min (2,744 k-points) and 3.8 min (5,616 k-points) on 16 vCPUs (Intel Xeon).", "Our DFT code, r²SCAN single point (6 atoms, 1,452 k-points, spin-polarised): 91 s on 16 vCPUs (Intel Xeon).", "Together these used 2.1 vCPU-hours."]}}